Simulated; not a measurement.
{"formula": "Sr2Pb2YCu3O8", "space_group": "Pmna", "property": "infrared spectrum", "method": {"name": "r²SCAN, from the harmonic vibrations at Γ and the Born charges, with those charges from Berry phases, and with the electronic permittivity in HSE06", "program": "dft", "known_error": "In our tests of r²SCAN on 200 measured infrared and Raman lines of 41 crystals, half of the frequencies were within 1.6% and nine in ten within 7%, soft ones worst, but no intensity was compared with a measurement; none of those tests was on a magnet."}, "notes": ["In our tests HSE06's electronic permittivity was 5% below the measured one in MnO, and 7 to 25% below PBEsol+U's in four oxides.", "By symmetry, the optical modes are 12Ag + 9B1g + 7B2g + 14B3g, seen in Raman spectra alone; 17B1u + 15B2u + 10B3u, seen in infrared spectra alone; and 9Au, seen in neither.", "Only a few kinds of bond are examined in naming a mode's motion, so it may also stretch others.", "The lines are at their harmonic, transverse frequencies, and a negative one is imaginary. Stability away from Γ wasn't calculated. Intensities are areas, averaged over directions and for a mole of the formula as it's written. A relative one has the largest as 100, and is null where symmetry forbids the line. Brackets give the direction of the field that is absorbed. Only the main shares of the kinetic energy are given.", "The values leave out spin–orbit coupling.", "The remaining notes are on the crystal's structure and ground state.", "r²SCAN binds monovalent Cu in oxides too weakly against divalent Cu and the metal, by about 0.1 eV for each Cu atom in our test against measurement. So it makes Cu₂O unstable against CuO and Cu, though the real one is stable.", "r²SCAN can choose the wrong magnetic order, or give one to a crystal that really has none."], "caution": "Some of these results are doubtful; see the notes after them.", "structure": {"cell": {"a": 5.359, "b": 15.749, "c": 5.429}, "sites": [["Sr", "4h", 0, 0.22, 0.0005], ["Pb", "4h", 0, 0.3874, 0.4915], ["Y", "2a", 0, 0, 0], ["Cu", "2d", 0, 0.5, 0], ["Cu", "4h", 0, 0.1035, 0.5003], ["O", "4g", 0.25, 0.0929, 0.25], ["O", "4g", 0.25, 0.9087, 0.25], ["O", "4h", 0, 0.2502, 0.508], ["O", "4h", 0, 0.3847, 0.065]], "relaxed_in": "r²SCAN", "starting_structure": "a calculated one from the Materials Project"}, "values": {"infrared_active_lines": 42, "strongest_line_cm-1": null, "as_calculated_for_the_unstable_structure": {"strongest_line_cm-1": 324, "its_intensity_km_per_mol": 2481, "total_intensity_km_per_mol": 10865, "highest_polar_longitudinal_frequency_cm-1": 676, "lines": [{"frequency_cm-1": -109, "symmetry": "B1g", "relative_intensity": null, "raman_active": true, "kinetic_energy": "O 88%"}, {"frequency_cm-1": -68, "symmetry": "B2g", "relative_intensity": null, "raman_active": true, "kinetic_energy": "O 57%, Pb 43%"}, {"frequency_cm-1": -55, "symmetry": "B3u (∥ a)", "relative_intensity": 33, "raman_active": false, "kinetic_energy": "O 51%, Pb 25%, Cu 23%"}, {"frequency_cm-1": 16, "symmetry": "Au", "relative_intensity": null, "raman_active": false, "kinetic_energy": "Pb 54%, O 31%, Cu 15%"}, {"frequency_cm-1": 35, "symmetry": "B1g", "relative_intensity": null, "raman_active": true, "kinetic_energy": "Pb 72%, Sr 15%"}, {"frequency_cm-1": 38, "symmetry": "B3g", "relative_intensity": null, "raman_active": true, "kinetic_energy": "Pb 72%, Sr 16%"}, {"frequency_cm-1": 43, "symmetry": "B3u (∥ a)", "relative_intensity": 0, "raman_active": false, "kinetic_energy": "O 97%"}, {"frequency_cm-1": 49, "symmetry": "B1u (∥ c)", "relative_intensity": 0, "raman_active": false, "kinetic_energy": "Pb 36%, Cu 27%, Y 18%"}, {"frequency_cm-1": 52, "symmetry": "B3u (∥ a)", "relative_intensity": 0, "raman_active": false, "kinetic_energy": "Cu 30%, Pb 28%, Y 19%"}, {"frequency_cm-1": 68, "symmetry": "B2u (∥ b)", "relative_intensity": 0, "raman_active": false, "kinetic_energy": "Pb 57%, Cu 35%"}, {"frequency_cm-1": 71, "symmetry": "Au", "relative_intensity": null, "raman_active": false, "kinetic_energy": "Cu 47%, Pb 39%"}, {"frequency_cm-1": 78, "symmetry": "B3g", "relative_intensity": null, "raman_active": true, "kinetic_energy": "Sr 67%, Pb 20%"}, {"frequency_cm-1": 79, "symmetry": "B1u (∥ c)", "relative_intensity": 0, "raman_active": false, "kinetic_energy": "Pb 89%"}, {"frequency_cm-1": 85, "symmetry": "B1g", "relative_intensity": null, "raman_active": true, "kinetic_energy": "Sr 65%, Pb 15%"}, {"frequency_cm-1": 86, "symmetry": "Ag", "relative_intensity": null, "raman_active": true, "kinetic_energy": "Pb 84%"}, {"frequency_cm-1": 92, "symmetry": "Ag", "relative_intensity": null, "raman_active": true, "kinetic_energy": "Pb 80%"}, {"frequency_cm-1": 93, "symmetry": "B1u (∥ c)", "relative_intensity": 3, "raman_active": false, "kinetic_energy": "Sr 73%, Y 18%"}, {"frequency_cm-1": 95, "symmetry": "B2u (∥ b)", "relative_intensity": 0, "raman_active": false, "kinetic_energy": "Cu 44%, Pb 24%"}, {"frequency_cm-1": 97, "symmetry": "B3g", "relative_intensity": null, "raman_active": true, "kinetic_energy": "Pb 91%"}, {"frequency_cm-1": 97, "symmetry": "B2g", "relative_intensity": null, "raman_active": true, "kinetic_energy": "Pb 52%, O 43%"}, {"frequency_cm-1": 100, "symmetry": "B3u (∥ a)", "relative_intensity": 3, "raman_active": false, "kinetic_energy": "Sr 72%, Y 18%"}, {"frequency_cm-1": 103, "symmetry": "B1u (∥ c)", "relative_intensity": 0, "raman_active": false, "kinetic_energy": "Cu 43%, Sr 32%"}, {"frequency_cm-1": 114, "symmetry": "B2u (∥ b)", "relative_intensity": 0, "raman_active": false, "kinetic_energy": "Sr 60%, O 16%"}, {"frequency_cm-1": 114, "symmetry": "B1u (∥ c)", "relative_intensity": 0, "raman_active": false, "kinetic_energy": "Sr 41%, Cu 37%"}, {"frequency_cm-1": 118, "symmetry": "Ag", "relative_intensity": null, "raman_active": true, "kinetic_energy": "Sr 88%"}, {"frequency_cm-1": 121, "symmetry": "B2u (∥ b)", "relative_intensity": 0, "raman_active": false, "kinetic_energy": "Cu 49%, Pb 28%, Sr 21%"}, {"frequency_cm-1": 126, "symmetry": "Au", "relative_intensity": null, "raman_active": false, "kinetic_energy": "Sr 92%"}, {"frequency_cm-1": 126, "symmetry": "B2g", "relative_intensity": null, "raman_active": true, "kinetic_energy": "Sr 89%"}, {"frequency_cm-1": 130, "symmetry": "B3g", "relative_intensity": null, "raman_active": true, "kinetic_energy": "Sr 98%"}, {"frequency_cm-1": 137, "symmetry": "B1u (∥ c)", "relative_intensity": 3, "raman_active": false, "kinetic_energy": "Cu 65%, O 16%"}, {"frequency_cm-1": 138, "symmetry": "B3g", "relative_intensity": null, "raman_active": true, "kinetic_energy": "Cu 56%, O 27%, Sr 15%"}, {"frequency_cm-1": 142, "symmetry": "Ag", "relative_intensity": null, "raman_active": true, "kinetic_energy": "Cu 93%"}, {"frequency_cm-1": 143, "symmetry": "B1g", "relative_intensity": null, "raman_active": true, "kinetic_energy": "Cu 56%, O 25%, Sr 19%"}, {"frequency_cm-1": 144, "symmetry": "B2u (∥ b)", "relative_intensity": 3, "raman_active": false, "kinetic_energy": "Cu 53%, O 18%, Pb 16%"}, {"frequency_cm-1": 153, "symmetry": "B3g", "relative_intensity": null, "raman_active": true, "kinetic_energy": "Cu 99%"}, {"frequency_cm-1": 154, "symmetry": "B2u (∥ b)", "relative_intensity": 4, "raman_active": false, "kinetic_energy": "Sr 58%, Cu 26%"}, {"frequency_cm-1": 156, "symmetry": "B1u (∥ c)", "relative_intensity": 0, "raman_active": false, "kinetic_energy": "Cu 98%"}, {"frequency_cm-1": 163, "symmetry": "B3u (∥ a)", "relative_intensity": 31, "raman_active": false, "kinetic_energy": "Cu 49%, O 47%"}, {"frequency_cm-1": 170, "symmetry": "B1u (∥ c)", "relative_intensity": 20, "raman_active": false, "kinetic_energy": "Y 44%, O 28%, Cu 23%"}, {"frequency_cm-1": 172, "symmetry": "Au", "relative_intensity": null, "raman_active": false, "kinetic_energy": "Y 67%, O 23%"}, {"frequency_cm-1": 173, "symmetry": "Ag", "relative_intensity": null, "raman_active": true, "kinetic_energy": "Sr 80%, Pb 17%"}, {"frequency_cm-1": 173, "symmetry": "B2u (∥ b)", "relative_intensity": 0, "raman_active": false, "kinetic_energy": "Y 88%"}, {"frequency_cm-1": 177, "symmetry": "B3u (∥ a)", "relative_intensity": 10, "raman_active": false, "kinetic_energy": "Y 43%, Cu 28%, O 25%"}, {"frequency_cm-1": 179, "symmetry": "Au", "relative_intensity": null, "raman_active": false, "kinetic_energy": "O 58%, Cu 34%"}, {"frequency_cm-1": 181, "symmetry": "B1u (∥ c)", "relative_intensity": 1, "raman_active": false, "kinetic_energy": "Y 71%, Sr 21%"}, {"frequency_cm-1": 181, "symmetry": "B3g", "relative_intensity": null, "raman_active": true, "kinetic_energy": "O 89%"}, {"frequency_cm-1": 181, "symmetry": "B1g", "relative_intensity": null, "raman_active": true, "kinetic_energy": "O 100%"}, {"frequency_cm-1": 182, "symmetry": "Au", "relative_intensity": null, "raman_active": false, "kinetic_energy": "O 78%, Y 17%"}, {"frequency_cm-1": 185, "symmetry": "B1u (∥ c)", "relative_intensity": 1, "raman_active": false, "kinetic_energy": "O 66%, Cu 17%"}, {"frequency_cm-1": 187, "symmetry": "B1g", "relative_intensity": null, "raman_active": true, "kinetic_energy": "O 93%"}, {"frequency_cm-1": 191, "symmetry": "B3u (∥ a)", "relative_intensity": 0, "raman_active": false, "kinetic_energy": "O 76%"}, {"frequency_cm-1": 191, "symmetry": "Ag", "relative_intensity": null, "raman_active": true, "kinetic_energy": "O 93%"}, {"frequency_cm-1": 192, "symmetry": "B2g", "relative_intensity": null, "raman_active": true, "kinetic_energy": "O 96%"}, {"frequency_cm-1": 216, "symmetry": "B2u (∥ b)", "relative_intensity": 12, "raman_active": false, "kinetic_energy": "Y 37%, Cu 25%, O 20%"}, {"frequency_cm-1": 226, "symmetry": "B2u (∥ b)", "relative_intensity": 0, "raman_active": false, "kinetic_energy": "O 84%"}, {"frequency_cm-1": 230, "symmetry": "Au", "relative_intensity": null, "raman_active": false, "kinetic_energy": "O 90%"}, {"frequency_cm-1": 244, "symmetry": "Ag", "relative_intensity": null, "raman_active": true, "kinetic_energy": "O 94%"}, {"frequency_cm-1": 264, "symmetry": "Ag", "relative_intensity": null, "raman_active": true, "kinetic_energy": "O 93%"}, {"frequency_cm-1": 265, "symmetry": "B2g", "relative_intensity": null, "raman_active": true, "kinetic_energy": "O 94%"}, {"frequency_cm-1": 267, "symmetry": "B3g", "relative_intensity": null, "raman_active": true, "kinetic_energy": "O 93%"}, {"frequency_cm-1": 281, "symmetry": "B2u (∥ b)", "relative_intensity": 0, "raman_active": false, "kinetic_energy": "O 93%"}, {"frequency_cm-1": 297, "symmetry": "B1u (∥ c)", "relative_intensity": 48, "raman_active": false, "kinetic_energy": "O 93%"}, {"frequency_cm-1": 308, "symmetry": "Au", "relative_intensity": null, "raman_active": false, "kinetic_energy": "O 90%"}, {"frequency_cm-1": 311, "symmetry": "B2u (∥ b)", "relative_intensity": 0, "raman_active": false, "kinetic_energy": "O 89%"}, {"frequency_cm-1": 316, "symmetry": "B2g", "relative_intensity": null, "raman_active": true, "kinetic_energy": "Cu 96%"}, {"frequency_cm-1": 316, "symmetry": "Ag", "relative_intensity": null, "raman_active": true, "kinetic_energy": "Cu 97%"}, {"frequency_cm-1": 324, "symmetry": "B2g", "relative_intensity": null, "raman_active": true, "kinetic_energy": "O 99%"}, {"frequency_cm-1": 324, "symmetry": "B2u (∥ b)", "relative_intensity": 100, "raman_active": false, "kinetic_energy": "O 66%, Y 30%"}, {"frequency_cm-1": 334, "symmetry": "Au", "relative_intensity": null, "raman_active": false, "kinetic_energy": "Cu 80%"}, {"frequency_cm-1": 336, "symmetry": "B2u (∥ b)", "relative_intensity": 0, "raman_active": false, "kinetic_energy": "Cu 78%"}, {"frequency_cm-1": 336, "symmetry": "B3u (∥ a)", "relative_intensity": 26, "raman_active": false, "kinetic_energy": "O 83%, Cu 16%"}, {"frequency_cm-1": 349, "symmetry": "B1u (∥ c)", "relative_intensity": 31, "raman_active": false, "kinetic_energy": "O 82%, Cu 17%"}, {"frequency_cm-1": 365, "symmetry": "B1g", "relative_intensity": null, "raman_active": true, "kinetic_energy": "O 88%"}, {"frequency_cm-1": 377, "symmetry": "B3g", "relative_intensity": null, "raman_active": true, "kinetic_energy": "O 87%"}, {"frequency_cm-1": 429, "symmetry": "Ag", "relative_intensity": null, "raman_active": true, "kinetic_energy": "O 97%"}, {"frequency_cm-1": 437, "symmetry": "B1u (∥ c)", "relative_intensity": 0, "raman_active": false, "kinetic_energy": "O 98%"}, {"frequency_cm-1": 439, "symmetry": "B1u (∥ c)", "relative_intensity": 0, "raman_active": false, "kinetic_energy": "O 97%"}, {"frequency_cm-1": 455, "symmetry": "B3g", "relative_intensity": null, "raman_active": true, "kinetic_energy": "O 96%"}, {"frequency_cm-1": 472, "symmetry": "B3u (∥ a)", "relative_intensity": 0, "raman_active": false, "kinetic_energy": "O 100%", "motion": "stretches Cu–O"}, {"frequency_cm-1": 475, "symmetry": "B1g", "relative_intensity": null, "raman_active": true, "kinetic_energy": "O 100%", "motion": "stretches Cu–O"}, {"frequency_cm-1": 495, "symmetry": "B2u (∥ b)", "relative_intensity": 17, "raman_active": false, "kinetic_energy": "O 91%"}, {"frequency_cm-1": 500, "symmetry": "Ag", "relative_intensity": null, "raman_active": true, "kinetic_energy": "O 99%", "motion": "stretches Cu–O"}, {"frequency_cm-1": 504, "symmetry": "B3g", "relative_intensity": null, "raman_active": true, "kinetic_energy": "O 100%", "motion": "stretches Cu–O"}, {"frequency_cm-1": 517, "symmetry": "B3g", "relative_intensity": null, "raman_active": true, "kinetic_energy": "O 100%"}, {"frequency_cm-1": 555, "symmetry": "Ag", "relative_intensity": null, "raman_active": true, "kinetic_energy": "O 95%"}, {"frequency_cm-1": 560, "symmetry": "B1u (∥ c)", "relative_intensity": 1, "raman_active": false, "kinetic_energy": "O 72%, Cu 28%", "motion": "stretches Cu–O"}, {"frequency_cm-1": 577, "symmetry": "B2u (∥ b)", "relative_intensity": 9, "raman_active": false, "kinetic_energy": "O 74%, Cu 25%", "motion": "stretches Cu–O"}, {"frequency_cm-1": 624, "symmetry": "B1g", "relative_intensity": null, "raman_active": true, "kinetic_energy": "O 86%", "motion": "stretches Cu–O"}, {"frequency_cm-1": 628, "symmetry": "B3u (∥ a)", "relative_intensity": 38, "raman_active": false, "kinetic_energy": "O 86%", "motion": "stretches Cu–O"}, {"frequency_cm-1": 629, "symmetry": "B3g", "relative_intensity": null, "raman_active": true, "kinetic_energy": "O 87%", "motion": "stretches Cu–O"}, {"frequency_cm-1": 633, "symmetry": "B1u (∥ c)", "relative_intensity": 5, "raman_active": false, "kinetic_energy": "O 98%", "motion": "stretches Cu–O"}, {"frequency_cm-1": 634, "symmetry": "B1u (∥ c)", "relative_intensity": 33, "raman_active": false, "kinetic_energy": "O 89%", "motion": "stretches Cu–O"}, {"frequency_cm-1": 641, "symmetry": "B3g", "relative_intensity": null, "raman_active": true, "kinetic_energy": "O 100%", "motion": "stretches Cu–O"}]}}, "ground_state": {"method": "r²SCAN", "program": "dft", "energy_above_hull_meV_per_atom": 9, "magnetic_order": "antiferromagnetic"}, "notes_on_the_results": {"notes": ["No line or strength counts as a value, since the structure is unstable.", "The Born charges, as means over directions and each element's atoms, are 2.63 for Sr, 2.82 for Pb, 4.10 for Y, 1.41 for Cu and −2.41 for O. A line's dipole needn't follow from the mean Born charges, since their principal values run from −0.20 to 2.39 for Cu and from −3.86 to −1.38 for O.", "An imaginary frequency means that in r²SCAN the crystal would distort along that vibration. Moving the atoms along the vibration at 109i cm⁻¹ would lower the space group to P2_1/c.", "The remaining notes are on the crystal's structure and ground state.", "The ground state's band edges weren't searched for again with spin–orbit coupling, so its gap with that may be too wide.", "Without a U, the gap in r²SCAN of a compound with moments on an open d shell can be several times too narrow."]}, "run_times": {"this_property": ["r²SCAN finite-difference Γ-point phonons with their ground state (32 atoms, 100 k-points, spin-polarised): 62 min on 16 vCPUs (Intel Xeon).", "r²SCAN single point with Berry-phase polarisation, 31 runs (32 atoms, 147 k-points, spin-polarised): 74 s to 4.3 min each on 16 vCPUs, summing to 82 min.", "HSE06 single point (32 atoms, 18 k-points, spin-polarised): 4.0 min on 16 vCPUs (Intel Xeon).", "HSE06 DFPT permittivity and Born charges with their ground state (32 atoms, 18 k-points, further k-points of its own for the field's response, spin-polarised): 57 min on 32 vCPUs (Intel Xeon).", "Together these used 70 vCPU-hours."]}}